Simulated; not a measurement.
{"formula": "Nb2SiTe4", "space_group": "P2_1/c", "property": "self-trapping of a carrier as a small polaron", "of": {"carrier": "hole"}, "method": {"name": "r²SCAN+rVV10 supercell at one k-point, searched from several distortions in PBEsol, with the carrier's self-interaction avoided by taking its energy from an orbital of the distorted, neutral cell and its forces from a run with a twentieth of it", "program": "VASP 6.6.1, with our DFT code for the permittivities", "known_error": "In 34 cases in oxides and halides, of which only three were free holes, it agreed with measurement on whether a carrier traps itself."}, "notes": ["A starting distortion around a single atom was calculated for Nb and Te, and for no other element.", "Only a few of the crystal's bonds and sites were distorted, so a trap elsewhere isn't ruled out.", "The values leave out spin–orbit coupling."], "caution": "The crystal's structure or ground state is in some doubt; see the notes after the results.", "structure": {"cell": {"a": 6.36, "b": 7.924, "c": 15.003, "beta": 106.88}, "sites": [["Nb", "4e", 0.1466, 0.0367, 0.2497], ["Nb", "4e", 0.3536, 0.7124, 0.2501], ["Si", "4e", 0.2499, 0.1255, 0.7503], ["Te", "4e", 0.0631, 0.2347, 0.881], ["Te", "4e", 0.1156, 0.733, 0.8808], ["Te", "4e", 0.3845, 0.5176, 0.6188], ["Te", "4e", 0.4362, 0.017, 0.6193]], "relaxed_in": "r²SCAN+rVV10", "starting_structure": "a calculated one from the Materials Project"}, "values": {"trapping_energy_eV": 0.0}, "ground_state": {"method": "r²SCAN+rVV10", "program": "our DFT code", "energy_above_hull_meV_per_atom": 0, "magnetic_order": "none"}, "notes_on_the_results": {"notes": ["The supercell has 56 atoms, and its images lie 10.2 Å apart. In that cell, at one mean-value k-point, away from Γ, VASP relaxed six starting distortions with PBEsol, in which none bound the hole, and then the likeliest of them with r²SCAN+rVV10. In r²SCAN+rVV10, at that k-point, the undistorted cell's highest filled orbital is 82% on Nb and 15% on Te, counting only what lies within spheres about the atoms.", "No self-trapped hole was found. From the likeliest starting structure it spread too far to count as localised in both functionals, even when the forces that it exerts on the atoms were artificially increased. So the trapping energy is given as 0. A large polaron, wider than the cell, isn't ruled out.", "The remaining notes are on the crystal's structure and ground state.", "The ground state's band edges weren't searched for again with spin–orbit coupling, so its gap with that may be too wide.", "In r²SCAN+rVV10, a gap as narrow as this crystal's is often half the real one, or less."]}, "run_times": {"this_property": ["Our DFT code, r²SCAN single point (28 atoms, 18 k-points): 20 s on 4 vCPUs (AMD EPYC).", "Our DFT code, r²SCAN single point (28 atoms, 60 k-points): 23 s on 16 vCPUs (AMD EPYC).", "Our DFT code, r²SCAN single point with band energies, 2 runs (28 atoms, 36 k-points): 29 s (bands at 26 k-points) and 50 s (bands at 92 k-points) on 16 vCPUs (AMD EPYC).", "Our DFT code, r²SCAN DFPT permittivity and Born charges with their ground state (28 atoms, 18 k-points): 17 min on 16 vCPUs (AMD EPYC).", "Our DFT code, r²SCAN DFPT Γ-point phonons with their ground state (28 atoms, 18 k-points): 2.8 h on 16 vCPUs (AMD EPYC)."]}}